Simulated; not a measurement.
{"film": "amorphous InGaZnO₄ of low density (5.24 g/cm³)", "defect": "one added H", "method": "Plane-wave PAW DFT in VASP 6.6.1, with the potentials In_d, Ga_d_GW, Zn, O and H, at 450 eV, in a periodic amorphous cell of about 72 metal atoms, made self-consistent at the one k-point (¼, ¼, ¼). Each run begins with a rough one in PBEsol, which in a charged cell gives a BRMIX warning, as it starts from neutral atoms. Every run is a single point at a structure that r²SCAN relaxed in our DFT code, in a cell that a learned potential had quenched. A defect's structure is a minimum from a search about one site. It needn't be the lowest there, nor its charge the stable one. The cell has one defect for about 100 O, and a uniform background cancels any charge. Its O are matched to the perfect film's by the least movement, which also names any vacant site, and a distance from the defect is from the nearest of that site and its H. The O K edge is the absorption of X-rays by one O's 1s electron, in the dipole approximation, as the mean of three polarisations. The cell is made self-consistent, without spin, with a whole 1s electron or half of one taken from that O and from the cell, in the meta-GGA r²SCAN or LAK. With that density held, the empty levels are found at four special k-points. A line's energy is its level, plus the cost in total energy of the whole hole in the same functional, plus one constant for each method, which puts crystalline ZnO's highest peak at 537.6 eV, the median of seven published spectra, which span 1.1 eV. Lines are Gaussians, 1 eV wide at half height, and there are no vibrations or excitations of a second electron. Everything is for 528 to 548 eV. The edge is where the cross-section first reaches 0.25 Mb, the mean energy is weighted by it, and a peak is a maximum that stands out by 3% of the highest. An initial-state shift is the depth of r²SCAN's 1s level with no hole, less the mean in the perfect cell. For that, the levels of the half of the atoms that lie furthest from the defect are aligned with the perfect cell's. The O is the hydroxyl's, or at a vacancy the one within 4 Å whose level the vacancy changes most, up or down. It's compared with the O at the same site of the perfect film. A film's spectrum would be the mean over all its O. The initial-state shifts aren't corrected for the charged defect's periodic images or background. In, Ga and Zn count as bonded to O within 2.65, 2.35 and 2.5 Å, and to H within 2.45, 2.2 and 2.25, and H to O within 1.3.", "film's_making": "The film is modelled by 8 cubic, periodic and stoichiometric cells of 168 atoms, with no surface and no hydrogen of their own. A learned potential cooled each from a melt, at 10 K/ps from 1,900 to 700 K, in a swollen box that it then released, which left it less dense, with wider voids. r²SCAN relaxed the cells to zero pressure, though a cube keeps a shear stress of about 1 GPa, and aged them: it put a vacancy (neutral, and +2) or a proton at each O, or a hydride beside each metal atom, relaxed, undid that and relaxed again, and kept any form that was over 0.04 eV lower with no O–O or metal–metal bond. A wider search can still find lower ones. A sputtered or ALD film isn't made so, and its structure may differ.", "known_errors": "At three sites in r²SCAN with a whole hole, a 3×3×3 mesh in place of the four k-points changed the cross-section by 1% on average, and moved the edge and peaks by at most 0.1 eV, though a faint peak can come or go. No larger cell was tried, and no second code has repeated a spectrum.", "lab_check": "Six measured peaks of crystalline β-Ga₂O₃, In₂O₃ and Mg(OH)₂ were compared with our nearest ones. On the scale that we had fixed beforehand, from the highest peaks of ZnO and MgO, r²SCAN's with a whole hole were 1.0 eV off on average, or 30% of the peaks' spacing, which misses our bar of 15%. That matched different peaks of MgO, so after seeing the spectra we set the scale here on ZnO alone. On it the miss is 0.5 eV (15%) with a whole hole in either functional, which is no fresh test. Half a hole does as well on the oxides, but gives no separate first peak in the hydroxide. The heights weren't checked, and we found no measured spectrum of a film like these or of a defect.", "series": "O K edges: added H atoms in amorphous InGaZnO₄ of low density (5.24 g/cm³)", "cell": {"name": "cell 1, site 128, from a later search", "atoms_with_no_defect": "In24 Ga24 Zn24 O96", "side_Å": 13.43, "film's_density_g/cm³": 5.24}, "charge": "+1", "hydrogen_is": "a hydroxyl", "atoms_within_4_Å_of_the_defect_or_described_below,_by_their_numbers_in_this_cell,_xyz_in_Å": "H 168: 0.00 0.00 0.00; O 89: 0.17 0.17 -0.96; O 104: -0.55 -0.82 1.45; Zn 61: -1.59 0.95 -1.49; Zn 50: 1.62 -1.36 -1.14; O 92: 2.22 -1.36 0.81; Zn 55: 1.59 1.46 -1.69; O 152: -2.02 1.84 0.23; In 22: -2.01 0.62 1.90; Ga 39: 0.92 -1.76 2.10; Zn 70: 2.90 0.45 1.24; O 128: 2.65 1.90 -0.02; O 93: -2.30 -0.71 -2.37; In 13: -1.89 -2.59 1.14; O 83: 2.54 -0.14 -2.26; O 155: 0.76 -2.95 -1.72; O 134: -3.25 -0.98 0.99; In 6: -1.15 -2.54 -2.48; O 140: -0.08 -3.33 1.88; O 97: -1.05 1.25 3.60; O 84: -1.68 2.48 -2.61; O 132: 2.35 0.89 3.09", "about_this_form": ["The film doesn't go back once this defect is undone, so its changes include a lasting rearrangement."], "O": "atom 89", "is": "a hydroxyl's O", "neighbours_(and_how_many_O_each_metal_has)": "Zn at 2.00 Å (4 O), Zn at 2.06 Å (4 O), Zn at 2.11 Å (4 O); H at 0.987 Å", "from_the_defect_Å": 0.99, "in_the_perfect_film": "Zn at 1.99 Å (4 O), Zn at 2.09 Å (4 O), In at 2.16 Å (5 O), In at 2.26 Å (5 O)", "moved_from_there_Å": 1.4, "initial-state_shift_in_r²SCAN_eV": 0.28, "of_which_the_change_from_the_perfect_film_eV": 0.33, "absorption_in_the_perfect_film": {"cross-section_in_Mb_at_every_0.5_eV_from_528_eV": {"r²SCAN, whole hole": "0.00 0.00 0.00 0.00 0.00 0.02 0.08 0.18 0.38 0.68 0.95 0.99 1.02 1.14 1.11 0.96 0.77 0.59 0.49 0.47 0.50 0.50 0.51 0.52 0.45 0.39 0.40 0.42 0.43 0.46 0.47 0.46 0.46 0.43 0.39 0.38 0.41 0.44 0.43 0.42 0.40", "r²SCAN, half a hole": "0.00 0.00 0.00 0.00 0.02 0.05 0.12 0.22 0.39 0.63 0.79 0.88 1.09 1.26 1.27 1.21 1.06 0.83 0.68 0.64 0.64 0.62 0.66 0.62 0.53 0.52 0.51 0.49 0.52 0.54 0.55 0.56 0.54 0.48 0.45 0.46 0.49 0.50 0.49 0.47 0.46", "LAK, whole hole": "0.00 0.00 0.00 0.00 0.01 0.04 0.10 0.23 0.45 0.77 0.96 0.96 1.07 1.15 1.01 0.84 0.67 0.54 0.48 0.46 0.47 0.45 0.47 0.49 0.43 0.40 0.40 0.40 0.41 0.43 0.45 0.47 0.47 0.42 0.38 0.39 0.41 0.42 0.41 0.39 0.38"}, "peaks_in_eV_(and_Mb)": {"r²SCAN, whole hole": "534.7 (1.16), 539.4 (0.52), 542.8 (0.47), 546.7 (0.44)", "r²SCAN, half a hole": "534.8 (1.28), 543.4 (0.56), 546.4 (0.50)", "LAK, whole hole": "534.4 (1.15), 539.3 (0.50), 543.7 (0.48), 546.3 (0.42)"}, "edge_eV": {"r²SCAN, whole hole": 531.71, "r²SCAN, half a hole": 531.61, "LAK, whole hole": 531.57}, "mean_energy_eV": {"r²SCAN, whole hole": 538.47, "r²SCAN, half a hole": 538.63, "LAK, whole hole": 538.38}}, "absorption_with_the_defect": {"cross-section_in_Mb_at_every_0.5_eV_from_528_eV": {"r²SCAN, whole hole": "0.00 0.00 0.00 0.00 0.00 0.00 0.00 0.00 0.02 0.05 0.13 0.24 0.35 0.43 0.57 0.71 0.89 1.14 1.17 1.09 1.18 1.27 1.23 1.22 1.20 0.97 0.77 0.63 0.54 0.48 0.40 0.31 0.30 0.33 0.34 0.34 0.31 0.30 0.30 0.29 0.28", "r²SCAN, half a hole": "0.00 0.00 0.00 0.00 0.00 0.00 0.00 0.02 0.04 0.09 0.16 0.21 0.26 0.35 0.45 0.53 0.67 0.81 0.82 0.85 0.90 0.93 1.06 1.31 1.46 1.47 1.45 1.25 1.04 0.85 0.60 0.48 0.47 0.46 0.46 0.41 0.39 0.39 0.37 0.34 0.34", "LAK, whole hole": "0.00 0.00 0.00 0.00 0.00 0.00 0.00 0.00 0.02 0.06 0.14 0.26 0.37 0.44 0.59 0.75 0.90 1.07 1.08 1.05 1.18 1.23 1.18 1.23 1.19 0.95 0.72 0.60 0.53 0.48 0.41 0.32 0.31 0.33 0.33 0.33 0.31 0.30 0.29 0.28 0.27"}, "peaks_in_eV_(and_Mb)": {"r²SCAN, whole hole": "536.8 (1.19), 538.5 (1.27), 545.3 (0.35)", "r²SCAN, half a hole": "540.7 (1.48)", "LAK, whole hole": "536.7 (1.10), 538.4 (1.24), 539.7 (1.24)"}, "edge_eV": {"r²SCAN, whole hole": 533.54, "r²SCAN, half a hole": 533.89, "LAK, whole hole": 533.48}, "mean_energy_eV": {"r²SCAN, whole hole": 539.44, "r²SCAN, half a hole": 540.23, "LAK, whole hole": 539.41}}, "change_from_the_perfect_film_eV": {"edge": {"r²SCAN, whole hole": 1.83, "r²SCAN, half a hole": 2.28, "LAK, whole hole": 1.91}, "mean energy": {"r²SCAN, whole hole": 0.97, "r²SCAN, half a hole": 1.59, "LAK, whole hole": 1.03}}, "run_times": ["r²SCAN ground state, with core levels and field gradients, in VASP, 2 runs (168 to 169 atoms): 744 to 1,159 s each on 16 vCPUs (AMD EPYC).", "r²SCAN single point with a core hole, and its absorption at that density, in VASP, 2 runs (168 to 169 atoms): 1,675 to 2,398 s each on 16 vCPUs (AMD EPYC, Intel Xeon).", "r²SCAN single point with half a core hole, and its absorption at that density, in VASP, 2 runs (168 to 169 atoms): 1,802 to 2,268 s each on 16 vCPUs (Intel Xeon).", "LAK single point with a core hole, and its absorption at that density, in VASP, 2 runs (168 to 169 atoms): 1,299 to 4,030 s each on 16 vCPUs (AMD EPYC, Intel Xeon).", "LAK ground state, with core levels and field gradients, in VASP, 2 runs (168 to 169 atoms): 835 to 1,158 s each on 16 vCPUs (AMD EPYC)."]}